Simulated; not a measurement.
{"formula": "Th4P3N2", "space_group": "C2/m", "property": "optical response and colour of a metal", "method": {"name": "r²SCAN", "program": "dft", "known_error": "In our tests on 21 metals, its reflectance near 633 nm missed the measured one by 4 percentage points in the median, but by 19 to 28 in copper, TiN and AuAl₂, and in an earlier test by 38 in VN."}, "notes": ["The spectrum is that of independent particles, without local fields or spin–orbit coupling. The free electrons' damping isn't calculated, but taken as 0.1 eV. The transitions between bands are smeared by 0.1 eV, and their lifetimes, which would smooth peaks and dips, are left out.", "A reflectance is a flat surface's at normal incidence, and the colour is that of its mirror reflection in daylight. They and ε are means over polarisations. The film is free-standing and has that mean ε, and the sunlight is AM1.5G. The sphere is far smaller than the wavelength, and a value for a range is a mean over photon energy.", "The lowest plasmon is taken as the first energy at which ε₁ rises through zero with an ε₂ under 2, or under 5 if that zero is sharp. The strongest peak of energy loss can lie far higher. Over 8 eV ε₁ often grazes zero, so the plasmon can be many eV wide, and another zero could have counted. Its energy hasn't been tested against measurement."], "values": {"unscreened_plasma_energy_of_free_electrons_eV": 2.21, "least_unscreened_plasma_energy_over_polarisations_eV": 1.32, "polarisation_of_plasmon_and_onset": "in the direction in which the crystal conducts best", "lowest_plasmon_eV": 15.81, "interband_onset_eV": null, "reflectance_percent": {"450 nm": 34, "550 nm": 34, "633 nm": 33, "650 nm": 33}, "permittivity_at_633_nm": {"ε1": 11, "ε2": 6.0}, "interband_ε2": {"0.5 eV": 3.6, "0.75 eV": 6.9, "1 eV": 7.0, "1.25 eV": 4.3, "1.5 eV": 3.7, "2 eV": 5.9, "3 eV": 7.8, "5 eV": 9.5}, "colour_CIELAB": {"L*": 65, "a*": -1, "b*": -1, "C*": 1}, "sunlight_absorbed_by_an_opaque_piece_percent": 67, "daylight_through_a_10_nm_film_percent": 47, "width_of_hyperbolic_range_eV": 0.43, "absorption_of_a_small_sphere_in_water_um2_per_um3": {"400 to 700 nm": 7.2, "700 to 1350 nm": 4.0}, "mean_interband_ε2_from_800_to_2500_nm": 5.6}, "structure": {"cell": {"a": 13.144, "b": 4.027, "c": 9.195, "beta": 124.43}, "sites": [["Th", "4i", 0.1021, 0, 0.3928], ["Th", "4i", 0.3146, 0, 0.8856], ["P", "2a", 0, 0, 0], ["P", "4i", 0.3825, 0, 0.2744], ["N", "4i", 0.3124, 0, 0.6368]], "relaxed_in": "r²SCAN", "starting_structure": "a calculated one from the Alexandria database"}, "ground_state": {"method": "r²SCAN", "program": "dft", "energy_above_hull_meV_per_atom": 56, "magnetic_order": "none"}, "notes_on_the_results": {"notes": ["The free electrons' plasma energy is 2.21 eV (3.1 along b, 1.9 at 26° from a and 1.3 at 61° from c). The plasmon is given for light polarised in the direction in which the crystal conducts best. That polarisation's ε₁ first rises through zero at 0.94 eV, but with an ε₂ of 3.5 that is too damped to count as a plasmon. With such a loss a zero counts only if its width is under a fifth of its energy, and this one's width is 0.41 eV. The lowest zero that is sharp, or has little loss, is the plasmon at 15.81 eV.", "Up to 8 eV, the mean ε₂ of the transitions between bands has local peaks of 7.7 at 0.9 eV and 14 at 3.8 eV. For light polarised in the direction in which the crystal conducts best, the ε₂ of the transitions between bands is already over 1 at 0.3 eV, the lowest energy that is looked at, so no onset is given. A clear window, in which it stays under 1 just above the plasmon, is looked for only where the plasmon lies under 5 eV.", "At 633 nm, depending on the polarisation, the reflectance runs from 32 to 35%, a contrast of 3 points.", "Between 0.5 and 5 eV, a small sphere of it in water absorbs with its most prominent peak at 0.81 eV, where its cross-section for each volume is 8.4 μm² per μm³ and ε is −2.8 + 4.2i for the polarisation that absorbs most. By 5 eV that cross-section has risen further, to 45. The sphere's plasmon needs ε₁ near −3.5 and a small ε₂.", "From 0.33 eV to 0.76 eV the crystal is hyperbolic: ε₁ is negative for one polarisation and positive for another, and in both larger in size than ε₂. The loss matters least at 0.42 eV, where ε is −40 + 14i along b and 13 + 4.6i nearly perpendicular to the bc plane. Its lower end is set by the positive ε₁, and just beyond it ε is 5.2 + 5.8i at 49° from a. Its upper end is set by the negative ε₁, and just beyond it ε is −4.2 + 4.4i along b."]}, "run_times": {"this_property": ["r²SCAN single point with independent-particle optics (9 atoms, 300 k-points, 142 bands, k·p interpolation between the k-points): 5.7 min on 4 vCPUs (Intel Xeon)."]}}